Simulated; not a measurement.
{"formula": "Ca4Ti4O11", "space_group": "Pm", "property": "relaxed structure and formation energy", "method": {"name": "r²SCAN+U (U = 1.4 eV on Ti)", "program": "dft", "known_error": "On oxides and halides with a U in our tests, it missed measured formation enthalpies by 0.03 eV per atom and volumes by 1% on average. Its competing phases and elements may have used one too. Put on one zero, their energies agreed within 0.13 meV per atom in nine of ten, but about one magnetic run in fifty ended in another state."}, "notes": ["A learned potential took the relaxation's first steps, and DFT finished it. No distortion of lower symmetry was looked for, except any that an order of spins or orbitals brings, so the crystal may be unstable against one.", "The hull is built from a list of measured and predicted phases of these elements, in the same method. Most of those were relaxed by a learned potential and then loosely by DFT, which in a few left the potential's cell as it was.", "The energies of the metals with a U, and of O₂, F₂ and Cl₂, each have a shift that is fitted to measured formation enthalpies.", "A label such as Ca1 counts that element's sites, in the structure's order.", "The formation energy is relative to fcc Ca, Ti's fitted energy and O₂'s fitted energy.", "Its gap is called direct or indirect in the zone of the magnetic cell, which is twice as large as the crystal's primitive cell and folds its bands.", "r²SCAN+U can choose the wrong magnetic order, or give one to a crystal that really has none."], "caution": "Some of these results are doubtful; see the notes after them.", "structure": {"cell": {"a": 5.385, "b": 7.642, "c": 5.487, "beta": 89.99}, "sites": [["Ca", "1a", 0, 0, 0], ["Ca", "1a", 0.4689, 0, 0.5007], ["Ca", "1b", 0.4921, 0.5, 0.4305], ["Ca", "1b", 0.9818, 0.5, 0.9171], ["Ti", "2c", 0.4949, 0.2442, 0.9673], ["Ti", "2c", 0.9814, 0.2514, 0.4686], ["O", "1a", 0.566, 0, 0.9176], ["O", "1a", 0.9024, 0, 0.4242], ["O", "1b", 0.0658, 0.5, 0.48], ["O", "2c", 0.1887, 0.2098, 0.7407], ["O", "2c", 0.2721, 0.2178, 0.2378], ["O", "2c", 0.6953, 0.2949, 0.6672], ["O", "2c", 0.7653, 0.3033, 0.1663]], "relaxed_in": "r²SCAN+U (U = 1.4 eV on Ti)", "before_relaxation": {"source": "a calculated one from the Open Quantum Materials Database", "space_group": "Pm", "cell": {"a": 5.365, "b": 7.628, "c": 5.486, "beta": 90.09}, "sites": [["Ca", "1a", 0, 0, 0], ["Ca", "1a", 0.4676, 0, 0.4924], ["Ca", "1b", 0.4909, 0.5, 0.4078], ["Ca", "1b", 0.9687, 0.5, 0.9026], ["Ti", "2c", 0.4872, 0.2416, 0.9512], ["Ti", "2c", 0.978, 0.2533, 0.4528], ["O", "1a", 0.5724, 0, 0.9271], ["O", "1a", 0.9024, 0, 0.4304], ["O", "1b", 0.0692, 0.5, 0.4775], ["O", "2c", 0.1886, 0.2139, 0.7487], ["O", "2c", 0.2747, 0.2163, 0.2392], ["O", "2c", 0.685, 0.3, 0.6643], ["O", "2c", 0.7669, 0.3021, 0.1615]]}}, "values": {"formation_energy_eV_per_atom": -3.297, "energy_above_hull_meV_per_atom": 76, "band_gap_eV": 0.53, "gap_is_direct": true, "least_direct_gap_eV": 0.53, "density_g_per_cm3": 3.88, "volume_Å3_per_atom": 11.88, "magnetic_order": "antiferromagnetic", "kind_of_order_is_decided_in_this_method": true, "net_moment_μB_per_formula_unit": 0.0, "dimensions_of_bonding": 3, "is_polar": true, "nearest_neighbours_Å": {"Ti–O": 1.88, "Ca–O": 2.31}, "neighbours": {"Ca1 and Ca2": "8 O at 2.35 to 2.79 Å [1 more O at 3.08 Å]", "Ca3": "7 O (3 at 2.31, 2 at 2.55 and 2 at 2.68 Å) [1 more O at 3.10 Å]", "Ca4": "10 O (7 at 2.34 to 2.66 and 3 at 3.12 to 3.19 Å) and 2 Ti at 3.11 Å", "Ti1": "5 O at 1.88 to 2.08 Å [TiO₅ square pyramid]", "Ti2": "6 O at 1.89 to 2.06 Å [TiO₆ octahedron, angles 88 to 94°]", "O1 and O2": "2 Ti at 1.92 to 1.98 Å (151 to 152° apart) and 2 Ca at 2.35 to 2.39 Å", "O3": "2 Ti at 1.95 Å (153° apart) and 4 Ca (2 at 2.31 to 2.44 and 2 at 3.10 to 3.12 Å)", "O4 and O7": "2 Ti at 1.88 to 2.08 Å (149 to 157° apart) and 3 Ca at 2.34 to 2.79 Å", "O5": "2 Ti at 1.92 and 2.03 Å (162° apart) and 4 Ca (3 at 2.44 to 2.68 and 1 at 3.19 Å)", "O6": "2 Ti at 1.92 and 2.01 Å (150° apart) and 3 Ca (1 at 2.31, 1 at 2.59 and 1 at 2.72 Å)"}, "shortest_distances_of_other_pairs_Å": {"Ca–Ca": 3.73, "Ti–Ti": 3.73}, "lowest_mixture_of_other_formulas": [{"formula": "CaTiO3", "space_group": "Pnma", "share_of_atoms": 0.526, "formation_energy_eV_per_atom": -3.455, "structure_is_from": "the Materials Project"}, {"formula": "CaTi2O4", "space_group": "Cmcm", "share_of_atoms": 0.368, "formation_energy_eV_per_atom": -3.281, "structure_is_from": "the Materials Project"}, {"formula": "CaO", "space_group": "Fm-3m", "share_of_atoms": 0.105, "formation_energy_eV_per_atom": -3.293, "structure_is_from": "the Materials Project"}], "energy_above_that_mixture_meV_per_atom": 76}, "notes_on_the_results": {"notes": ["Through its 7 to 10 O, each Ca shares faces with 0 to 3 Ca and 0 to 4 Ti, edges with 2 to 4 Ca and 4 to 6 Ti, and corners with 5 to 9 Ca and 0 to 2 Ti. Through its 5 O, Ti1 shares a face with 1 Ca, edges with 5 Ca, and corners with 2 Ca and 5 Ti (Ti–O–Ti 149 to 162°). Through its 6 O, Ti2 shares faces with 3 Ca, edges with 4 Ca, and corners with 1 Ca and 6 Ti (Ti–O–Ti 149 to 162°).", "Another structure of this formula, one from OQMD in space group P1, lies 4 meV per atom below the crystal, which counts as a tie, and has nearly the same volume.", "Against the structure on which the magnetic orders were first compared, the lowest one's relaxation shifts atoms by up to 0.05 Å.", "Occupations of the d shells' natural orbitals, out of 1 for each spin, with U = 1.4 eV on Ti: Ti1, majority 0.61, 0.28, 0.22, 0.16, 0.15 and minority 0.27, 0.26, 0.16, 0.14, 0.13; Ti2, majority 0.29 × 2, 0.22, 0.17 × 2 and minority 0.29 × 2, 0.19, 0.18, 0.16.", "Where a spin is spread over several atoms, as here, the gap in r²SCAN+U was mostly from a tenth to nearly all of HSE06's in our tests."]}, "run_times": {"relaxation_and_ground_state": ["The learned potential PET-MAD, first guess at the structure, which DFT may not use (19 atoms): 12 s on 4 vCPUs (AMD EPYC).", "r²SCAN+U single point, 2 runs (19 atoms): 31 s (108 k-points, light settings) and 45 s (36 k-points, spin-polarised) on 4 vCPUs (AMD EPYC).", "r²SCAN+U single point, 12 runs: from 12 s (19 atoms, 144 k-points, light settings) to 2.6 min (38 atoms, 200 k-points, spin-polarised) on 16 vCPUs, summing to 7.8 min.", "r²SCAN+U relaxation, 3 runs (spin-polarised): from 69 s (38 atoms, 45 k-points, 9 steps) to 2.0 min (19 atoms, 180 k-points, 8 steps) on 16 vCPUs (AMD EPYC), summing to 5.0 min.", "r²SCAN+U single point with band energies, 2 runs (38 atoms, 200 k-points, spin-polarised): 2.9 min (bands at 20 k-points) and 4.1 min (bands at 110 k-points) on 16 vCPUs (AMD EPYC).", "Together these used 5.4 vCPU-hours."]}}